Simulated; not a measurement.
{"formula": "Fe15GaAl4", "space_group": "P4/mmm", "property": "magnetocrystalline anisotropy and orbital moments", "method": {"name": "r²SCAN with spin–orbit coupling, in the projected form, by second variation, summed by tetrahedra, without the spins' canting", "program": "dft", "known_error": "On 20 ferromagnetic metals in our tests, given their measured structures and orders, it had the measured easy direction for 16 and the anisotropy constant within a factor of two for 10, but another order can reverse its sign. r²SCAN has no unique form for spins that can tilt. On 60 random magnets with small cells, in the DFT code but with smearing, older PAW data and coarser k-meshes, the spin–orbit part in its multicollinear form, which we trust less, differed from the projected form's by a median of 21%, and had the other sign for 6."}, "notes": ["The anisotropy field is 2K/M, the magnetic hardness is √(K/μ₀M²), and the bound on the energy product is for a coercivity as large as that field.", "The anisotropy is for 0 K, and includes the dipolar energy. We haven't tested the orbital moments against measurements.", "An element's sites are numbered as they come in the structure.", "The remaining notes are on the crystal's structure and ground state.", "r²SCAN puts the magnetic metals Cr, Fe and Co too low in energy beside many of their compounds, so one that has been made can seem unstable, most of all where that element is among its competing phases.", "r²SCAN can give a metal moments that are too large, or that the real one lacks, and can choose the wrong order."], "structure": {"cell": {"a": 3.661, "c": 18.03}, "sites": [["Fe", "1a", 0, 0, 0], ["Fe", "2e", 0, 0.5, 0.5], ["Fe", "2g", 0, 0, 0.1999], ["Fe", "2g", 0, 0, 0.4], ["Fe", "4i", 0, 0.5, 0.1001], ["Fe", "4i", 0, 0.5, 0.3], ["Ga", "1c", 0.5, 0.5, 0], ["Al", "2h", 0.5, 0.5, 0.2002], ["Al", "2h", 0.5, 0.5, 0.4]], "relaxed_in": "r²SCAN", "starting_structure": "a calculated one from the Alexandria database"}, "values": {"anisotropy_constant_MJ_per_m3": 0.33, "anisotropy_energy_meV_per_magnetic_atom": 0.033, "easy_axis": "c", "direction_is_clear_of_the_k_point_error": true, "anisotropy_field_T": 0.47, "magnetic_hardness_parameter": 0.37, "bound_on_the_energy_product_kJ_per_m3": 476, "spin_magnetisation_T": 1.74, "orbital_moments_μB": {"spins along c": {"Fe1": 0.049, "Fe2": 0.057, "Fe3": 0.05, "Fe4": 0.05, "Fe5": 0.056, "Fe6": 0.056}, "spins along a": {"Fe1": 0.054, "Fe2": 0.051, "Fe3": 0.054, "Fe4": 0.054, "Fe5": 0.051, "Fe6": 0.051}}}, "ground_state": {"method": "r²SCAN", "program": "dft", "energy_above_hull_meV_per_atom": 10, "magnetic_order": "ferromagnetic"}, "notes_on_the_results": {"notes": ["Spin–orbit coupling is added to the collinear state by second variation. In r²SCAN the spin moments within atomic spheres are Fe1 2.60, Fe2 2.58, Fe3 2.59, Fe4 2.58, Fe5 2.59, Fe6 2.57, Ga −0.16, Al1 −0.18, Al2 −0.18 μB.", "The easy axis is c. Spins at right angles to it, along a, cost 0.0328 meV per magnetic atom more, so K = 0.326 MJ/m³, to within about 0.015 from the k-points and how they are summed.", "In meV per magnetic atom, the energy along a less that along c is made of +0.0312 from spin–orbit coupling in second variation with smearing, +0.0010 from removing the smearing and +0.0007 from the dipolar fields between the atoms (without a sample's shape). Half the change in each element's spin–orbit energy is Fe +0.0321, Ga −0.0012, Al −0.0002. That splits what two elements cause together equally between them, and would add up to the first part if second order were exact.", "Orbital moments are means over a site's atoms, projected on orthogonalised (Löwdin) atomic orbitals, in second variation, and positive where parallel to the atom's spin.", "The dipolar part is summed over the spin density of the run without spin–orbit coupling. It leaves out each atom's field on itself, taking an atom to be all the points that lie nearest to it.", "In its projected form, r²SCAN sees the spin density only along the direction that is being tested, so a tilt of the spins away from that direction has no exchange field. Symmetry lets the spins cant when they lie along some of these directions. The projected form leaves out the energy of that canting, which can exceed the whole anisotropy, and reverse its sign.", "The finest k-mesh has 1,296 points. The directions' energies are summed on it by tetrahedra, which have no smearing but converge more slowly with the k-mesh. The density, the spin and orbital moments and the elements' shares have a Gaussian smearing of 0.1 eV. The PAW data and the cutoff, of 561 eV, are the defaults of the DFT code."]}, "run_times": {"this_property": ["r²SCAN single point (20 atoms, 162 k-points, spin-polarised): 96 s on 8 vCPUs (Intel Xeon).", "NumPy and SciPy, dipolar sum over the spin density: 24 s on 8 vCPUs (Intel Xeon).", "r²SCAN single point with force-theorem magnetic anisotropy, continued from the converged state, 2 runs (20 atoms, 162 k-points, spin-polarised): 2.6 min and 11 min (1,296-point k-mesh for the non-self-consistent bands) on 8 vCPUs (Intel Xeon).", "Together these used 2.1 vCPU-hours."]}}